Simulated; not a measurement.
{"formula": "MnH2Se2", "space_group": "C2/m", "property": "plasma frequency and Fermi velocity", "method": {"name": "r²SCAN+rVV10", "program": "The DFT code and BoltzTraP2 26.3.1", "known_error": "In our tests on 28 metals, its plasma frequencies missed the measured ones by 13% in the median and were mostly too high, most of all in the magnets Fe and FeSn, at 1.7 and 2.6 times the measured."}, "notes": ["BoltzTraP2 interpolated the bands from 1587 irreducible k-points. The sums over the Fermi surface are at 300 K, without spin–orbit coupling. The plasma frequency is Drude's, unscreened. All electrons are taken to have one mean free path λ, which isn't calculated. Correlations that make electrons heavier are left out.", "These are the figures of the magnetic order that is given, and can change much with that order.", "The remaining notes are on the crystal's structure and ground state.", "r²SCAN+rVV10 can give a metal moments that are too large, or that the real one lacks, and can choose the wrong order."], "caution": "Some of these results are doubtful; see the notes after them.", "structure": {"cell": {"a": 6.112, "b": 3.532, "c": 8.641, "beta": 90.95}, "sites": [["Mn", "2a", 0, 0, 0], ["H", "4i", 0.0453, 0, 0.5294], ["Se", "4i", 0.3297, 0, 0.8378]], "relaxed_in": "r²SCAN+rVV10", "starting_structure": "a calculated one from the Alexandria database"}, "values": {"plasma_frequency_eV": 0.53, "rms_fermi_velocity_1e5_m_per_s": 1.54, "resistivity_times_mean_free_path_1e-16_ohm_m2": 301, "lowest_plasma_frequency_eV": 0.06, "highest_plasma_frequency_eV": 0.65, "resistivity_times_mean_free_path_along_best_axis_1e-16_ohm_m2": 200, "resistivity_times_mean_free_path_along_worst_axis_1e-16_ohm_m2": null, "spin_polarisation_of_current_percent": 100}, "ground_state": {"method": "r²SCAN+rVV10", "program": "dft", "energy_above_hull_meV_per_atom": 23, "magnetic_order": "ferromagnetic", "kind_of_order_is_decided_in_this_method": false}, "notes_on_the_results": {"notes": ["The plasma frequency is 0.65 eV along b, 0.64 along a and 0.06 along c, with a root mean square of 0.53.", "The resistivity times λ is 200 × 10⁻¹⁶ Ω m² along b, 204 along a and 17000 along c, with a harmonic mean of 301. A product of over 999 isn't given as a value, since it is only rough, and the k-mesh's noise can make it far too low.", "The mean plasma frequency is 0.53 eV for the majority spin and 0.02 eV for the minority spin, which add in squares. In these sums the two spins have 0.08 and 0.00 states per eV and atom. With one relaxation time, the current's spin polarisation is 100%, in favour of the majority spin.", "A plasma frequency under 0.2 eV may be mostly the k-mesh's noise.", "In this method it has few carriers, whose number rests on a slight overlap of the bands, so these figures are only rough.", "The remaining notes are on the crystal's structure and ground state.", "The magnetic order is undecided, since the lowest states are too close to rank with confidence.", "The ground state's bands, in r²SCAN+rVV10, touch or overlap only slightly, and that functional can close a real gap."]}, "run_times": {"this_property": ["r²SCAN+rVV10 single point with band energies, 6 runs (5 atoms, 960 k-points, spin-polarised): from 11 s (bands at 580 k-points) to 45 s (bands at 794 k-points) on 16 vCPUs, summing to 2.4 min.", "BoltzTraP2, band interpolation and Boltzmann transport, 3 runs (5 atoms, 7 bands): from 5 s (213 irreducible k-points) to 15 s (1,587 irreducible k-points) on 4 vCPUs (AMD EPYC), summing to 26 s.", "Together these used 40 vCPU-minutes."]}}